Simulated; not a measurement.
{"formula": "SrSnS2", "space_group": "Cm", "property": "Raman spectrum", "method": {"name": "harmonic modes at Γ, from force constants by displacements in r²SCAN+rVV10, and Born charges and Raman tensors by perturbation theory in r²SCAN, with Placzek's formula for a powder's areas at 532 nm and 300 K, off resonance", "program": "The DFT code, with our own scripts for the modes, their symmetries and their areas", "known_error": "In our tests on 40 insulators, half of 110 measured Raman lines were met within 1.4%, and nine in ten within 7%; none of those crystals had an imaginary mode at Γ."}, "notes": ["Strongest means of largest area. Widths aren't calculated, and a narrow line may stand taller.", "A mode whose frequency is imaginary or zero has no Raman strength.", "Only a few kinds of bond are examined in naming a mode's motion, so it may also stretch others.", "A negative frequency is an imaginary one.", "Stability away from Γ wasn't calculated.", "The values leave out spin–orbit coupling."], "caution": "Some of these results are doubtful; see the notes after them.", "values": {"lines_allowed_by_symmetry": 9, "strongest_line_cm-1": null, "strongest_line_percent_of_area": null, "strongest_line_efficiency_1e-9_per_cm_per_sr": null, "total_efficiency_1e-9_per_cm_per_sr": null, "lines": [{"frequency_cm-1": -44, "symmetry": "A″", "area_percent_of_strongest": null, "kinetic_energy_and_motion": "S 75%, Sn 25%; stretches Sn–S"}, {"frequency_cm-1": 70, "symmetry": "A′", "area_percent_of_strongest": null, "kinetic_energy_and_motion": "Sr 47%, Sn 36%, S 17%"}, {"frequency_cm-1": 70, "symmetry": "A″", "area_percent_of_strongest": null, "kinetic_energy_and_motion": "Sr 46%, Sn 31%, S 23%"}, {"frequency_cm-1": 103, "symmetry": "A′", "area_percent_of_strongest": null, "kinetic_energy_and_motion": "Sr 54%, Sn 32%"}, {"frequency_cm-1": 176, "symmetry": "A′", "area_percent_of_strongest": null, "kinetic_energy_and_motion": "S 81%, Sn 19%; stretches Sn–S"}, {"frequency_cm-1": 207, "symmetry": "A′", "area_percent_of_strongest": null, "kinetic_energy_and_motion": "S 78%"}, {"frequency_cm-1": 210, "symmetry": "A′", "area_percent_of_strongest": null, "kinetic_energy_and_motion": "S 75%; stretches Sn–S"}, {"frequency_cm-1": 219, "symmetry": "A″", "area_percent_of_strongest": null, "kinetic_energy_and_motion": "S 78%, Sr 21%"}, {"frequency_cm-1": 220, "symmetry": "A′", "area_percent_of_strongest": null, "kinetic_energy_and_motion": "S 88%"}], "optical_modes_by_where_symmetry_allows_them": {"Raman and infrared": "6A′ + 3A″"}, "mean_electronic_permittivity": 9.87}, "structure": {"cell": {"a": 5.958, "b": 5.909, "c": 5.965, "beta": 95.07}, "sites": [["Sr", "2a", 0, 0, 0], ["Sn", "2a", 0.517, 0, 0.4958], ["S", "2a", 0.0749, 0, 0.5029], ["S", "2a", 0.5035, 0, 0.06]], "relaxed_in": "r²SCAN+rVV10", "starting_structure": "a calculated one from the Alexandria database"}, "ground_state": {"method": "r²SCAN+rVV10", "program": "dft", "energy_above_hull_meV_per_atom": 30, "magnetic_order": "none"}, "notes_on_the_results": {"notes": ["In r²SCAN+rVV10 the least direct gap is only 0.62 eV, under our limit of 0.7 eV, below which a response of third order depends strongly on the gap, and may not be converged. So the lines' areas are unsettled, and nothing that rests on them counts as a value.", "By the unsettled areas, the line of largest area above 50 cm⁻¹, at 220 cm⁻¹ and of symmetry A′, has an efficiency of 26118 × 10⁻⁹ per cm and steradian, and 30% of the area of all the transverse lines above 50 cm⁻¹. Together, they have 88155 × 10⁻⁹ per cm and steradian.", "The line at 176 cm⁻¹ is 95% as strong as the strongest, so a small error could make them change places.", "A spectrum might not resolve the strongest and the line at 219.2 cm⁻¹. As one line, they would have an efficiency of 32361 × 10⁻⁹ per cm and steradian, but only vibrations that symmetry makes equal count as one line here.", "In the vibration at 220 cm⁻¹, with the largest move of an atom taken as 0.1 Å, the first-order changes of length include 0.00 to +0.03 Å for Sn–S (2.59 to 2.97 Å long, and changing most at 2.59) and −0.12 to +0.12 Å for Sr–S (2.98 to 3.04 Å long, and changing most at 2.99).", "For the three strongest lines by the unsettled areas, the sites with at least 15% of the kinetic energy are: S1 (73%) and S2 (15%) in the A′ line at 220 cm⁻¹; S1 (78%) and Sn (19%) in the A′ line at 176 cm⁻¹; Sr (54%) and Sn (32%) in the A′ line at 103 cm⁻¹. An element's sites are numbered in the structure's order.", "With a least direct gap of only 0.62 eV in r²SCAN+rVV10, the Raman strengths are rough, and in our test a gap of 1.2 eV gave ZnO the wrong strongest line. They grow fast as a gap narrows, so any error in the gap shows in them, and a laser of 2.33 eV that is near the real gap, or above it, gives other strengths, by resonance.", "An imaginary frequency means that in r²SCAN+rVV10 the crystal would distort along that vibration. Moving the atoms along the vibration at 44i cm⁻¹ would lower the space group to P1.", "Polar modes are given at their transverse frequencies, with only the Raman area that is scattered within about 15 cm⁻¹ of those. Their longitudinal and oblique waves scatter at other frequencies, up to 286 cm⁻¹, and are left out of the lines, the total and the shares.", "The remaining notes are on the crystal's structure and ground state.", "The crystal lies 30 meV per atom above another structure of this formula, one built by analogy with a form of BaSnS₂, in space group P2_1/c.", "At its size, the gap in r²SCAN+rVV10 is typically 20 to 40% too narrow, by our tests, and can be under half the real one."]}, "run_times": {"this_property": ["r²SCAN+rVV10 finite-difference Γ-point phonons with their ground state (4 atoms, 405 k-points): 60 s on 16 vCPUs (Intel Xeon).", "r²SCAN DFPT permittivity and Born charges with their ground state (4 atoms, 405 k-points, further k-points of its own for the field's response): 19 s on 16 vCPUs (AMD EPYC).", "r²SCAN DFPT Raman tensors and χ⁽²⁾ with their ground state (4 atoms, 144 k-points, 700-point k-mesh for the density and further k-points of its own for the field's response): 16 min on 16 vCPUs (Intel Xeon).", "Together these used 4.6 vCPU-hours."]}}